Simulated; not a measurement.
{"formula": "BaZrO3", "space_group": "Pm-3m", "property": "the gap and the moments in HISS, a hybrid with two range separations", "method": {"name": "a middle-range hybrid, starting from the crystal as relaxed in r²SCAN", "program": "dft", "run_in": "HISS", "in_general": "HISS has exact exchange only at middle range (Lucero et al., 2012). Spin–orbit coupling and zero-point motion are left out. Allowing for those, in our tests it usually beat HSE06 in main-group semiconductors above 1.5 eV (tetrahedral ones mostly within 0.3), copper and silver halides, and wide-gap ionic crystals, though there it stays too narrow. Narrower gaps were too wide, and transition-metal oxides' by up to 3 eV. The DFT code gives the levels and the moments, and our own scripts find the band edges among them.", "caveats": ["The authors of HISS fitted its three parameters partly to the band gaps of a small set of solids, and this crystal may have been among them."]}, "notes": ["The DFT code calculated the crystal as relaxed in r²SCAN, with no atom moved, in HISS, which has exact exchange only at middle range, on PBE: at most 36%, where two electrons are 0.8 Å apart, and none where they meet or are far apart."], "structure": {"cell": {"a": 4.205}, "sites": [["Ba", "1a", 0, 0, 0], ["Zr", "1b", 0.5, 0.5, 0.5], ["O", "3c", 0, 0.5, 0.5]], "relaxed_in": "r²SCAN", "starting_structure": "a measured one from the Crystallography Open Database"}, "values": {"band_gap_by_HISS_in_eV": 5.5, "excess_of_the_least_direct_gap_over_the_band_gap_by_HISS_in_eV": 0.32}, "notes_on_the_results": {"notes": ["Band gap (HISS): 5.50 eV, indirect, from R to Γ. The least direct gap is 5.82 eV, at Γ. r²SCAN's own gap is 3.73 eV, and its least direct gap is 3.96 eV."]}, "run_times": {"this_calculation": ["HISS single point with band energies (5 atoms, 5×5×5 k-mesh, bands at 3 k-points): 12 s on 16 vCPUs (AMD EPYC)."]}}